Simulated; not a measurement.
{"formula": "Ca2Pd4Sb3As", "space_group": "P-4m2", "property": "Mössbauer parameters", "of": {"nucleus": "121Sb"}, "method": {"name": "r²SCAN", "program": "dft", "known_error": "In our tests its isomer shifts missed 16 measured ones by 0.5 mm/s on average, and its quadrupole couplings missed 83 measured ones of various elements, three of them Sb's, by 10% in the median."}, "notes": ["The parameters are for atoms at rest. Velocities are for the γ ray of 37.13 keV. The coupling is eQVzz, for the ground level's tabulated quadrupole moment Q of −543 mb (Stone, IAEA, INDC(NDS)-0833, 2021). A site's number counts its element's sites in the structure's order.", "The isomer shift is against InSb, from the density at the nucleus by a straight line that is fitted to the measured shifts of 16 sites. In our tests that line put InSb itself at +0.47 mm/s, and not at zero. How well it ranks similar crystals hasn't been tested.", "Spin–orbit coupling is left out, which can move the gradients at and beside Sb. In our tests it moved some heavy elements' by next to nothing, and Bi's in Bi₂Se₃ by over half.", "Where the asymmetry is near 1, the signs and Vzz's axis say little."], "values": {"sites": {"Sb1": {"isomer_shift_mm_per_s": -0.35, "quadrupole_coupling_mm_per_s": 6.96, "Vzz_1e21_V_per_m2": -15.9, "asymmetry": 0, "Vzz_axis": "along c"}, "Sb2": {"isomer_shift_mm_per_s": 1.58, "quadrupole_coupling_mm_per_s": 0.58, "Vzz_1e21_V_per_m2": -1.32, "asymmetry": 0.93, "Vzz_axis": "at right angles to c"}}, "mean_isomer_shift_mm_per_s": 0.94}, "structure": {"cell": {"a": 4.522, "c": 10.663}, "sites": [["Ca", "2g", 0, 0.5, 0.2481], ["Pd", "1a", 0, 0, 0], ["Pd", "1b", 0.5, 0.5, 0], ["Pd", "2g", 0, 0.5, 0.6243], ["Sb", "1c", 0.5, 0.5, 0.5], ["Sb", "2g", 0, 0.5, 0.8664], ["As", "1d", 0, 0, 0.5]], "relaxed_in": "r²SCAN", "starting_structure": "a calculated one from the Alexandria database"}, "ground_state": {"method": "r²SCAN", "program": "dft", "energy_above_hull_meV_per_atom": 42, "magnetic_order": "none"}, "notes_on_the_results": {"notes": ["By Löwdin's projections, Sb1's valence shell holds 1.64 s and 3.43 p electrons, of which the p orbital along the axis of Vzz holds 1.30 electrons, and the two across it 1.06 each on average; Sb2's valence shell holds 1.56 s and 3.68 p electrons, of which the p orbital along the axis of Vzz holds 1.26 electrons, and the two across it 1.21 each on average. These counts move charge from anions to cations, so they compare only between sites with like neighbours, and to about 0.03 electron. In our tests such counts followed large changes of a gradient, but not always those of about 10%. In a few test crystals an s electron was worth about −19 mm/s of shift, and a p electron +1."]}, "run_times": {"this_property": ["r²SCAN single point with electric field gradients (10 atoms, 1,800 k-points): 30 s on 16 vCPUs (AMD EPYC).", "r²SCAN single point with electric field gradients (10 atoms, 800 k-points): 52 s on 4 vCPUs (AMD EPYC).", "r²SCAN single point (10 atoms, 384 k-points): 44 s on 4 vCPUs (AMD EPYC).", "Together these used 14 vCPU-minutes."]}}